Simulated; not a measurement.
{"formula": "C26H24N2O10S2Zn", "space_group": "P-1", "property": "refractive index and optical absorption", "method": {"name": "r²SCAN+rVV10 by independent particles, moved to HSE06's gap, without excitons, local fields, phonons or spin–orbit coupling", "program": "dft", "known_error": "In our tests on three crystals of molecules or rare-gas atoms the refractive index was 6 to 9% too high, partly because their relaxed cells are denser than the measured ones."}, "notes": ["Local fields, which are strong in a molecule or a molecular ion, would lower the index most along its bonds, and can halve the birefringence, though they hardly changed a carbonate's.", "The onsets rest on HSE06's gap, which is too narrow in such crystals, and leave out excitons, which lower a real edge and so take back much of that error, or reverse it. In our two tests, that gap lay 0.3 and 0.4 eV above the measured edge of absorption.", "Coordinates of k are in the reciprocal axes of the conventional cell.", "The remaining notes are on the crystal's structure and ground state.", "In a crystal of molecules, the gap in r²SCAN+rVV10 was typically 35 to 45% narrower than by G₀W₀ in our tests."], "values": {"refractive_index_at_long_wavelengths": 1.82, "electronic_permittivity": 3.31, "refractive_index_at_589_nm": 1.88, "refractive_index_at_589_nm_by_polarisation": {"at 40° from a": 1.59, "at 33° from c": 1.91, "at 50° from b": 2.11}, "birefringence_at_long_wavelengths": 0.447, "birefringence_at_589_nm": 0.529, "abbe_number": 17, "onset_of_direct_absorption_at_1_per_μm_eV": 3.63, "onset_above_band_gap_eV": 0.08, "onset_of_direct_absorption_at_10_per_μm_eV": 3.86, "direct_absorption_at_589_nm_per_μm": 0, "efficiency_of_an_ideal_solar_cell_0.5_μm_thick_by_direct_absorption_percent": 0.8}, "structure": {"cell": {"a": 8.229, "b": 8.876, "c": 8.975, "alpha": 77.23, "beta": 86.33, "gamma": 75.01}, "sites": [["N", "2i", 0.0429, 0.0508, 0.7556], ["H", "2i", 0.1297, 0.2432, 0.3422], ["H", "2i", 0.1565, 0.4655, 0.1105], ["H", "2i", 0.177, 0.49, 0.9062], ["H", "2i", 0.2404, 0.7685, 0.8664], ["H", "2i", 0.2892, 0.5519, 0.398], ["H", "2i", 0.2879, 0.2699, 0.7679], ["H", "2i", 0.361, 0.4397, 0.0246], ["H", "2i", 0.3606, 1.0007, 0.3256], ["H", "2i", 0.377, 0.064, 0.8596], ["H", "2i", 0.4669, 0.6177, 0.7207], ["H", "2i", 0.4834, 0.2133, 0.8707], ["H", "2i", 0.4718, 0.2678, 0.5463], ["Zn", "1a", 0, 0, 0], ["C", "2i", 0.0286, 0.7345, 0.4645], ["C", "2i", 0.0585, 0.8117, 0.3115], ["C", "2i", 0.1051, 0.1861, 0.4582], ["C", "2i", 0.1193, 0.5736, 0.558], ["C", "2i", 0.1712, 0.9703, 0.6783], ["C", "2i", 0.2056, 0.0359, 0.5238], ["C", "2i", 0.2093, 0.7581, 0.2095], ["C", "2i", 0.2339, 0.4263, 0.0162], ["C", "2i", 0.2686, 0.8184, 0.7494], ["C", "2i", 0.3363, 0.9486, 0.4435], ["C", "2i", 0.3611, 0.1888, 0.8641], ["C", "2i", 0.3945, 0.7361, 0.6679], ["C", "2i", 0.4289, 0.801, 0.5144], ["O", "2i", 0.058, 0.5207, 0.6799], ["O", "2i", 0.0681, 0.2126, 0.0098], ["O", "2i", 0.2219, 0.851, 0.0835], ["O", "2i", 0.2599, 0.4932, 0.5081], ["O", "2i", 0.3193, 0.631, 0.2547], ["S", "2i", 0.247, 0.2188, 0.0359]], "relaxed_in": "r²SCAN+rVV10", "starting_structure": "a measured one from the Crystallography Open Database"}, "ground_state": {"method": "r²SCAN+rVV10", "program": "dft", "energy_above_hull_meV_per_atom": 211, "magnetic_order": "none"}, "notes_on_the_results": {"notes": ["Every transition is moved up by 0.91 eV, which makes the least direct gap 3.58 eV, as in HSE06. The band gap in HSE06 is 3.56 eV, and without phonons nothing is absorbed between the two.", "The transition across r²SCAN+rVV10's least direct gap, at a point near k = (0.22, 0.44, 0.49), is weak: its Kane energy 2|p|²/m is 0.01 eV, as a mean over polarisations. The first transition at that point whose mean Kane energy is 1 eV or more lies 1.00 eV higher.", "Some polarisation reaches 1 per μm at 3.61 eV, and at 3.80 eV all of them do, a spread of 0.19 eV. The first polarisation lies at 36° from b and the last at 49° from c, 67° apart.", "Up to 11 eV, the mean ε₂, smoothed by 0.1 eV, has peaks of 5.3 at 4.7 eV, 1.5 at 6.1 eV, 1.2 at 6.8 eV and 1.9 at 8.2 eV.", "The remaining notes are on the crystal's structure and ground state.", "Its volume ends 6% smaller than in the measured structure from which it began. The calculation leaves out thermal and zero-point expansion."]}, "run_times": {"this_property": ["HSE06 single point with band energies (65 atoms, 18 k-points, bands at 8 k-points): 75 s on 32 vCPUs (Intel Xeon).", "r²SCAN+rVV10 single point with independent-particle optics (65 atoms, 36 k-points, 264 bands, k·p interpolation between the k-points): 43 s on 16 vCPUs (AMD EPYC).", "r²SCAN+rVV10 single point with independent-particle optics (65 atoms, 36 k-points, 1 k-point for the optics, 90 empty bands): 97 s on 16 vCPUs (Intel Xeon).", "Together these used 77 vCPU-minutes."]}}